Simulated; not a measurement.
{"formula": "InBi3", "space_group": "C222", "property": "plasma frequency and Fermi velocity", "method": {"name": "r²SCAN+rVV10", "program": "The DFT code and BoltzTraP2 26.3.1", "known_error": "In our tests on 28 metals, its plasma frequencies missed the measured ones by 13% in the median and were mostly too high, most of all in the magnets Fe and FeSn, at 1.7 and 2.6 times the measured."}, "notes": ["BoltzTraP2 interpolated the bands from 14383 irreducible k-points. The sums over the Fermi surface are at 300 K, without spin–orbit coupling. The plasma frequency is Drude's, unscreened. All electrons are taken to have one mean free path λ, which isn't calculated. Correlations that make electrons heavier are left out."], "values": {"plasma_frequency_eV": 7.28, "rms_fermi_velocity_1e5_m_per_s": 11.2, "resistivity_times_mean_free_path_1e-16_ohm_m2": 11.1, "lowest_plasma_frequency_eV": 7.01, "highest_plasma_frequency_eV": 7.57, "resistivity_times_mean_free_path_along_best_axis_1e-16_ohm_m2": 10.7, "resistivity_times_mean_free_path_along_worst_axis_1e-16_ohm_m2": 11.7}, "structure": {"cell": {"a": 3.298, "b": 8.706, "c": 8.69}, "sites": [["In", "2a", 0, 0, 0], ["Bi", "2c", 0.5, 0, 0.5], ["Bi", "4k", 0.25, 0.25, 0.2387]], "relaxed_in": "r²SCAN+rVV10", "starting_structure": "a calculated one from the Alexandria database"}, "ground_state": {"method": "r²SCAN+rVV10", "program": "dft", "energy_above_hull_meV_per_atom": 68, "magnetic_order": "none"}, "notes_on_the_results": {"notes": ["The plasma frequency is 7.57 eV along c, 7.25 along a and 7.01 along b, with a root mean square of 7.28. On their own k-mesh, these sums have 0.50 states per eV and atom at the Fermi level.", "The resistivity times λ is 10.7 × 10⁻¹⁶ Ω m² along c, 11.1 along a and 11.7 along b, with a harmonic mean of 11.1."]}, "run_times": {"this_property": ["r²SCAN+rVV10 single point with band energies (4 atoms, 384 k-points, bands at 124 k-points): 20 s on 4 vCPUs (AMD EPYC).", "r²SCAN+rVV10 single point with band energies, 15 runs (4 atoms, 384 k-points): from 6 s (bands at 285 k-points) to 35 s (bands at 2,876 k-points) on 16 vCPUs (AMD EPYC), summing to 4.7 min.", "BoltzTraP2, band interpolation and Boltzmann transport, 4 runs (4 atoms, 6 bands): from 12 s (124 irreducible k-points) to 38 s (1,926 irreducible k-points) on 4 vCPUs (AMD EPYC), summing to 78 s.", "BoltzTraP2, band interpolation and Boltzmann transport, 2 runs (4 atoms, 6 bands): 88 s (5,259 irreducible k-points) and 14 min (14,383 irreducible k-points) on 32 vCPUs (Intel Xeon).", "Together these used 9.5 vCPU-hours."]}}